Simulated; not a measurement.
{"subject": "A step of wet etching: the Si–O bond of Si(OH)₂–O in the ring Si(OH)₂O(SiH₂O)₂, attacked in water by HF₂⁻, with 3 further water molecules", "context": "The cluster is a free molecule that stands for one site of strained SiO₂, with no lattice to hold it. The etchant is met in buffered and dilute HF. Clusters and etchants are crossed systematically, so this needn't be a workable etch, and one step's rate isn't a film's etch rate.", "cluster_smiles": "O[Si:1]1(O)O[SiH2]O[SiH2][O:2]1", "etchant_smiles": "[F-:3].F", "numbered_atoms": "1 is the centre, 2 leaves it, and 3 or an atom like it attacks. Protons on N, O, S and halogens are free to move, so the names are of the starting forms.", "total_charge": -1, "method": {"search": "A learned potential (OrbMol-v2), with a correction for the solvent that we fitted to DFT, searched at random for the complexes, intermediates and saddles, with protons passing directly or by way of the other molecules. It kept only paths on which the named etchant breaks the named bond, though a water may bind the centre too, and which leave the cluster's other bonds whole. So an attack by another of the molecules, on another bond or on a capping group may be faster. Most of that search ran on a quicker network that we taught to copy the potential, which then refined the lowest. All structures are closed shells, so no path by way of radicals, or of the solid's own electrons and holes, was searched.", "structures_and_vibrations": "B3LYP-D4 in PySCF, in a C-PCM continuum of water with SMD's radii (but at least 2 Å for metals), then converged the lowest candidates, followed each saddle downhill to both its ends by relaxations in short steps, and gave the vibrations, by differences of its forces. Its basis is def2-SVP on H to F, and def2-TZVP on heavier atoms without the main groups' f functions, with diffuse functions on N, chalcogens and halogens. Every structure, vibration and energy here is from DFT or beyond. ", "energies": "Final energies are single points by PySCF, in the def2-TZVPD basis with density fitting, in SMD's continuum of water at 25 °C, with SMD18's radii for Br and I and at least 2 Å for each metal. Elements past Kr have def2's scalar-relativistic core potentials, and there is no other relativity, no spin–orbit coupling and no counterpoise correction. The second continuum is C-PCM, with 1.2 times the van der Waals radii (1.32 Å for H, and at least 2.4 Å for metals) and no surface tensions. The values in a vacuum are on the same structures. There most ions with two or more negative charges don't bind their last electrons, which only the basis holds in. CCSD(T) is a composite estimate of its basis limit in a vacuum, with ωB97M-V's solvation energy added: Hartree–Fock in quadruple zeta, MP2's correlation extrapolated from triple and quadruple zeta (both by PySCF), and Psi4's DLPNO-CCSD(T) less its local MP2 in triple zeta, with its normal cut-offs, but for a tight one on pairs and looser ones on triples. The bases are jun-cc-pV(n+d)Z for H, B to F and Al to Cl, cc-pwCVnZ for the d block, and aug-cc-pwCVnZ less its highest diffuse shell for the heavier p block, with core potentials from Cu on. The d block's outer cores and the heavier p block's d shells are correlated, and other cores are frozen. On 14 small reactions of ours, the local approximation was 0.014 eV (0.6% of their mean size) from canonical CCSD(T) on average, and at most 0.04 eV (3%), and bound every complex a little too weakly.", "charges_and_bond_orders": "Charges, Wiberg's bond orders (both in intrinsic atomic orbitals) and frontier levels are ωB97M-V's in SMD. Atoms are numbered by their lines in that point's own structure, and angles are in degrees.", "free_energies": "A free energy adds to each method's energy the zero-point and thermal terms of a rigid rotor and harmonic oscillator, with Grimme's free-rotor entropy for soft modes, at 1 mol/L. Each state is the lowest arrangement that was found for it, with no symmetry number or entropy of conformers, so values are for one bond. Changes of conformer and of hydrogen bonds, the moves of protons away from an intermediate's centre or within the reactants' and products' complexes, and a metal's uptake of water are all taken to be fast.", "barriers_and_rates": "The barrier is the largest rise in free energy along the path, from the separate reactants, their complex, or any intermediate that is reached before that rise's top. B3LYP-D4, with estimated thermal terms, judges which minima off the path are so reached. But where such a minimum seemed deep enough to raise the barrier, and its way in lay within about 30 kJ/mol of that top, ωB97M-V at 25 °C settles it for all methods. Every method's barrier is along the path that is lowest by ωB97M-V, which needn't be its own lowest. Rates are Eyring's, with no tunnelling or recrossing. The continuum is that of pure water at 25 °C at every temperature, which is a rough stand-in for a hot or concentrated bath, and its own entropy is counted in the energy. Bringing molecules together costs a gas's entropy here, so a barrier from the separate reactants probably grows too fast with temperature, by roughly 15 kJ/mol in 100 K, and these rates give no reliable activation energy."}, "known_errors": "These calculations missed their check against measurements, in every method. On 31 measured rates of molecules in water, ωB97M-V's barriers are 13 kJ/mol (17%) off on average, which is over a hundredfold in rate. It orders 49 of 53 clearly different pairs of molecules' rates rightly, but its differences are about as far off as the measured ones are large. Against 19 etch rates of Si, Ge and their compounds, each taken as one site's barrier, it's 27 kJ/mol (30%) off, and orders only 16 of 21 clear pairs rightly, so it doesn't predict selectivities. Its 22 activation energies are 30 kJ/mol (51%) too low on average. No molecule tested an oxidation, fluoride's attack on Si, or any bond of Si or Ge but Si–O, and nothing tested HfO₂, ZrO₂, a low-k film or any III–V compound but AlN. For Si–O bonds, ωB97M-V's barriers are 13 kJ/mol (19%) too high on average for four methylsiloxanes with H₃O⁺ and OH⁻, but 30 (30%) too low against six etch rates of silica. In our own tests, three new searches in place of the one, with an earlier and less thorough way of following them up, moved 102 barriers by 4 kJ/mol (6%) on average, 13 of them by over 10, and by at most 26. Converging and vibrating the structures again in a triple-zeta basis on every atom moved 21 smaller cases' barriers by 1.2 kJ/mol (1.4%) on average, and by at most 4. The forces leave out the grid's response. Adding it, on a finer grid, moved 34 structures' free energies by 0.3 kJ/mol on average (0.4% of a typical barrier), and by at most 3.", "separate_reactants": {"about": "The zero of every level is the cluster alone at 1 mol/L, and the etchant together with its waters at 1 mol/L, each in the continuum. The etchant's waters are arranged as in a further search, for forms with fewer hydrogen bonds, whose softer vibrations lower the free energy. ", "cluster": {"centre": "Si2", "centre's_charge": 1.96, "centre's_neighbours": [{"atoms": "Si2–O8", "group": "O(Si), which leaves", "length_ang": 1.639, "bond_order": 0.71, "charge": -1.02, "hydrogen_bonds_accepted": 0}, {"atoms": "Si2–O1", "group": "OH", "length_ang": 1.625, "bond_order": 0.77, "charge": -0.91, "hydrogen_bonds_accepted": 0, "angle_from_the_leaving_atom": 112}, {"atoms": "Si2–O3", "group": "OH", "length_ang": 1.625, "bond_order": 0.77, "charge": -0.91, "hydrogen_bonds_accepted": 0, "angle_from_the_leaving_atom": 112}, {"atoms": "Si2–O4", "group": "O(Si)", "length_ang": 1.639, "bond_order": 0.71, "charge": -1.02, "hydrogen_bonds_accepted": 0, "angle_from_the_leaving_atom": 106}], "highest_filled_eV": -10.869, "lowest_empty_eV": 0.649}, "etchant_with_its_waters": {"molecules": "HF₂⁻ + 3 H₂O", "highest_filled_eV": -11.33, "imaginary_modes_counted_as_real_per_cm": ["52i"]}}, "mechanism": "associative: the centre takes a new group, and the bond breaks afterwards", "lowest_path_found": [{"point": "the reactants' complex", "molecules": "Si₃H₆O₅ + HF₂⁻ + 3 H₂O", "free_energy_at_25_C_kJ_per_mol": {"ωB97M-V": 24.1, "PBE0-D3(BJ)": 17.2, "r²SCAN-D4": 11.6, "LC-ωPBE-D3(BJ)": 28.0, "ωB97M-V in C-PCM": 18.2}, "energy_without_thermal_terms_by_ωB97M-V_kJ_per_mol": -55.6, "centre": "Si2", "centre's_charge": 1.93, "centre's_neighbours": [{"atoms": "Si2–O8", "group": "O(Si), which leaves", "length_ang": 1.658, "bond_order": 0.67, "charge": -1.02, "hydrogen_bonds_accepted": 1}, {"atoms": "Si2–O1", "group": "OH", "length_ang": 1.619, "bond_order": 0.8, "charge": -0.94, "hydrogen_bonds_accepted": 0, "angle_from_the_leaving_atom": 112}, {"atoms": "Si2–O3", "group": "OH", "length_ang": 1.618, "bond_order": 0.8, "charge": -0.94, "hydrogen_bonds_accepted": 0, "angle_from_the_leaving_atom": 109}, {"atoms": "Si2–O4", "group": "O(Si)", "length_ang": 1.641, "bond_order": 0.71, "charge": -1.02, "hydrogen_bonds_accepted": 0, "angle_from_the_leaving_atom": 106}]}, {"point": "saddle 1", "what": "Between the two ends of its descents, Si2–F10 forms.", "unstable_mode_per_cm": "147i", "that_mode_mostly_changes": ["Si2–F10"], "free_energy_at_25_C_kJ_per_mol": {"ωB97M-V": 48.2, "PBE0-D3(BJ)": 53.9, "r²SCAN-D4": 41.4, "LC-ωPBE-D3(BJ)": 58.7, "ωB97M-V in C-PCM": 45.1}, "energy_without_thermal_terms_by_ωB97M-V_kJ_per_mol": -32.1, "centre": "Si2", "centre's_charge": 1.9, "centre's_neighbours": [{"atoms": "Si2–O8", "group": "O(Si), which leaves", "length_ang": 1.684, "bond_order": 0.63, "charge": -1.03, "hydrogen_bonds_accepted": 0}, {"atoms": "Si2–O1", "group": "OH", "length_ang": 1.645, "bond_order": 0.73, "charge": -0.9, "hydrogen_bonds_accepted": 1, "angle_from_the_leaving_atom": 97}, {"atoms": "Si2–O3", "group": "OH", "length_ang": 1.646, "bond_order": 0.75, "charge": -0.91, "hydrogen_bonds_accepted": 0, "angle_from_the_leaving_atom": 97}, {"atoms": "Si2–O4", "group": "O(Si)", "length_ang": 1.652, "bond_order": 0.68, "charge": -1.02, "hydrogen_bonds_accepted": 0, "angle_from_the_leaving_atom": 101}, {"atoms": "Si2–F10", "group": "F", "length_ang": 2.182, "bond_order": 0.22, "charge": -0.62, "hydrogen_bonds_accepted": 1, "angle_from_the_leaving_atom": 177}]}, {"point": "intermediate 1", "what": "an adduct", "molecules": "Si₃H₆O₅F⁻ + HF + 3 H₂O", "free_energy_at_25_C_kJ_per_mol": {"ωB97M-V": 37.8, "PBE0-D3(BJ)": 37.1, "r²SCAN-D4": 28.0, "LC-ωPBE-D3(BJ)": 43.5, "ωB97M-V in C-PCM": 35.6}, "energy_without_thermal_terms_by_ωB97M-V_kJ_per_mol": -47.3, "centre": "Si2", "centre's_charge": 1.9, "centre's_neighbours": [{"atoms": "Si2–O8", "group": "O(Si), which leaves", "length_ang": 1.787, "bond_order": 0.51, "charge": -1.02, "hydrogen_bonds_accepted": 1}, {"atoms": "Si2–O1", "group": "OH", "length_ang": 1.694, "bond_order": 0.66, "charge": -0.88, "hydrogen_bonds_accepted": 1, "angle_from_the_leaving_atom": 89}, {"atoms": "Si2–O3", "group": "OH", "length_ang": 1.683, "bond_order": 0.68, "charge": -0.88, "hydrogen_bonds_accepted": 1, "angle_from_the_leaving_atom": 90}, {"atoms": "Si2–O4", "group": "O(Si)", "length_ang": 1.672, "bond_order": 0.66, "charge": -1.02, "hydrogen_bonds_accepted": 0, "angle_from_the_leaving_atom": 94}, {"atoms": "Si2–F10", "group": "F", "length_ang": 1.719, "bond_order": 0.49, "charge": -0.66, "hydrogen_bonds_accepted": 0, "angle_from_the_leaving_atom": 176}]}, {"point": "saddle 2", "what": "Between the two ends of its descents, Si2–O8 breaks and H20 moves from F10 to O8.", "unstable_mode_per_cm": "139i", "that_mode_mostly_changes": ["O8–H20", "F10–H20"], "free_energy_at_25_C_kJ_per_mol": {"ωB97M-V": 42.1, "PBE0-D3(BJ)": 46.7, "r²SCAN-D4": 32.1, "LC-ωPBE-D3(BJ)": 50.6, "ωB97M-V in C-PCM": 40.3}, "energy_without_thermal_terms_by_ωB97M-V_kJ_per_mol": -38.1, "centre": "Si2", "centre's_charge": 1.92, "centre's_neighbours": [{"atoms": "Si2–O8", "group": "OH(Si), which leaves", "length_ang": 1.92, "bond_order": 0.39, "charge": -0.92, "hydrogen_bonds_accepted": 0}, {"atoms": "Si2–O1", "group": "OH", "length_ang": 1.657, "bond_order": 0.74, "charge": -0.91, "hydrogen_bonds_accepted": 0, "angle_from_the_leaving_atom": 89}, {"atoms": "Si2–O3", "group": "OH", "length_ang": 1.676, "bond_order": 0.68, "charge": -0.88, "hydrogen_bonds_accepted": 1, "angle_from_the_leaving_atom": 85}, {"atoms": "Si2–O4", "group": "O(Si)", "length_ang": 1.659, "bond_order": 0.67, "charge": -1.02, "hydrogen_bonds_accepted": 0, "angle_from_the_leaving_atom": 91}, {"atoms": "Si2–F9", "group": "F", "length_ang": 1.694, "bond_order": 0.51, "charge": -0.65, "hydrogen_bonds_accepted": 0, "angle_from_the_leaving_atom": 177}], "other_changing_bonds": [{"atoms": "O8–H20", "length_ang": 1.198, "bond_order": 0.42}, {"atoms": "F10–H20", "length_ang": 1.145, "bond_order": 0.4}]}, {"point": "the products' complex", "molecules": "Si₃H₇O₅F + F⁻ + 3 H₂O", "free_energy_at_25_C_kJ_per_mol": {"ωB97M-V": 4.2, "PBE0-D3(BJ)": -2.0, "r²SCAN-D4": -12.8, "LC-ωPBE-D3(BJ)": 12.1, "ωB97M-V in C-PCM": -2.0}, "energy_without_thermal_terms_by_ωB97M-V_kJ_per_mol": -80.7, "centre": "Si2", "centre's_charge": 1.99, "centre's_neighbours": [{"atoms": "Si2–O8", "group": "OH(Si), which leaves", "length_ang": 4.041, "bond_order": 0, "charge": -0.92, "hydrogen_bonds_accepted": 1}, {"atoms": "Si2–O1", "group": "OH", "length_ang": 1.612, "bond_order": 0.81, "charge": -0.95, "hydrogen_bonds_accepted": 0}, {"atoms": "Si2–O3", "group": "OH", "length_ang": 1.621, "bond_order": 0.78, "charge": -0.93, "hydrogen_bonds_accepted": 1}, {"atoms": "Si2–O4", "group": "O(Si)", "length_ang": 1.62, "bond_order": 0.72, "charge": -1.02, "hydrogen_bonds_accepted": 0}, {"atoms": "Si2–F9", "group": "F", "length_ang": 1.612, "bond_order": 0.62, "charge": -0.59, "hydrogen_bonds_accepted": 0}]}], "barrier": {"at_25_C_kJ_per_mol": {"ωB97M-V": 48.2, "PBE0-D3(BJ)": 53.9, "r²SCAN-D4": 41.4, "LC-ωPBE-D3(BJ)": 58.7, "ωB97M-V in C-PCM": 45.1}, "range_over_the_methods_kJ_per_mol": 17.3, "that_range_as_percent_of_ωB97M-V's_barrier": 36, "by_ωB97M-V_it_runs": "from the separate reactants to saddle 1", "its_parts_by_ωB97M-V_kJ_per_mol": {"energy_in_a_vacuum": -86.4, "the_continuum": 54.3, "zero_point_energy": 14.6, "thermal_enthalpy": -6.8, "minus_T_times_entropy": 72.5}, "the_same_rise_by_the_structures'_B3LYP-D4_kJ_per_mol": 53.4}, "rates": [{"celsius": 25, "barrier_by_ωB97M-V_kJ_per_mol": 48.2, "log10_of_the_rate_per_second_with_1_mol_per_L_of_etchant": {"ωB97M-V": 4.3, "PBE0-D3(BJ)": 3.3, "r²SCAN-D4": 5.5, "LC-ωPBE-D3(BJ)": 2.5, "ωB97M-V in C-PCM": 4.9}, "log10_of_the_dilute_rate_constant_from_the_separate_reactants_by_ωB97M-V_L_per_mol_s": 4.3}, {"celsius": 80, "barrier_by_ωB97M-V_kJ_per_mol": 60.8, "log10_of_the_rate_per_second_with_1_mol_per_L_of_etchant": {"ωB97M-V": 3.9, "PBE0-D3(BJ)": 3.0, "r²SCAN-D4": 4.9, "LC-ωPBE-D3(BJ)": 2.3, "ωB97M-V in C-PCM": 4.3}}], "net_reaction": {"about": "That bond's reaction with the neutral reagent, between separate molecules in the continuum with no explicit water, each at 1 mol/L but for water, which is pure. Against eight measured equilibria, ωB97M-V's net reactions are 28 kJ/mol (109%) too favourable for the four in which HF replaces a borate's OH, and 6 (47%) off on average for the rest. Against the NBS tables (Wagman et al., J. Phys. Chem. Ref. Data 11, Suppl. 2, 1982), ωB97M-V in SMD hydrates a lone HF 14 kJ/mol (43%) too weakly, and a water 4 kJ/mol (16%) too strongly, which by itself makes the side with HF too high.", "smiles": "F + O[Si]1(O)O[SiH2]O[SiH2]O1 >> O[SiH2]O[SiH2]O[Si](O)(O)F", "free_energy_at_25_C_kJ_per_mol": {"ωB97M-V": -20.4, "PBE0-D3(BJ)": -22.1, "r²SCAN-D4": -27.4, "LC-ωPBE-D3(BJ)": -17.2, "CCSD(T)": -19.2, "ωB97M-V in C-PCM": -19.3}, "energy_without_thermal_terms_by_ωB97M-V_kJ_per_mol": -56.4}, "starts_in_the_search": 9577, "series": ["Si(OH)₂ in a ring of O and SiH₂, in which what changes is the ring's size", "Si(OH)₂–O in the ring Si(OH)₂O(SiH₂O)₂ with each etchant"], "structures_ang": {"the separate cluster": ["O 1.630 1.634 1.408", "Si 0.317 0.715 1.139", "O -0.512 0.855 2.529", "O 0.708 -0.841 0.806", "Si 0.437 -1.855 -0.472", "O -0.431 -0.987 -1.577", "Si -1.015 0.557 -1.584", "O -0.547 1.238 -0.152", "H 2.289 1.741 0.706", "H -1.347 0.377 2.639", "H -0.353 -3.014 -0.019", "H 1.727 -2.257 -1.061", "H -0.416 1.307 -2.703", "H -2.487 0.531 -1.656"], "the reactants' complex": ["O -1.971 0.424 -1.245", "Si -0.469 -0.179 -1.282", "O 0.641 0.995 -1.360", "O -0.386 -1.176 -2.582", "Si 0.016 -2.760 -2.797", "O 0.361 -3.360 -1.296", "Si 0.342 -2.698 0.214", "O -0.158 -1.131 0.040", "F 1.071 2.438 2.198", "F -0.232 3.871 0.932", "O 2.542 1.098 0.471", "O -2.351 2.078 0.809", "O -0.754 0.463 2.425", "H -2.166 1.095 -0.528", "H 1.395 1.000 -0.700", "H 1.213 -2.859 -3.652", "H -1.131 -3.489 -3.368", "H -0.620 -3.422 1.064", "H 1.704 -2.719 0.779", "H 0.375 3.232 1.512", "H 2.723 0.221 0.841", "H 2.047 1.585 1.180", "H -1.713 2.819 0.738", "H -1.930 1.492 1.483", "H -0.515 -0.158 1.712", "H -0.037 1.139 2.412"], "saddle 1": ["O 0.845 1.017 0.792", "Si 0.526 -0.505 1.329", "O 1.515 -1.235 2.423", "O -0.294 -1.475 0.272", "Si -1.851 -1.902 -0.002", "O -2.789 -1.142 1.124", "Si -2.337 -0.187 2.400", "O -0.712 -0.102 2.398", "F 1.737 -1.470 -2.203", "F 2.193 -1.041 0.029", "O 0.659 0.977 -2.914", "O 2.597 1.855 -1.148", "O -1.246 1.608 -0.947", "H 1.575 1.180 0.146", "H 2.336 -1.562 2.026", "H -1.992 -3.364 0.156", "H -2.263 -1.474 -1.352", "H -2.813 -0.807 3.654", "H -2.940 1.152 2.222", "H -0.088 1.161 -2.300", "H 1.933 -1.288 -1.192", "H 0.919 0.050 -2.735", "H 2.617 2.822 -1.102", "H 1.957 1.644 -1.872", "H -0.557 1.554 -0.248", "H -1.526 2.536 -0.956"], "intermediate 1": ["O -0.515 0.406 1.502", "Si -1.014 0.616 -0.102", "O -1.222 -0.672 -1.165", "O -1.390 2.165 -0.610", "Si -0.675 3.524 -1.154", "O 0.960 3.350 -0.987", "Si 1.776 1.962 -0.596", "O 0.704 0.737 -0.580", "F -0.502 -3.574 2.078", "F -2.644 0.381 0.391", "O -2.163 -3.093 -0.133", "O 2.123 -1.638 -0.520", "O 1.045 -1.759 1.959", "H -1.264 0.314 2.110", "H -0.441 -0.855 -1.706", "H -1.114 4.681 -0.346", "H -0.999 3.732 -2.582", "H 2.809 1.704 -1.622", "H 2.410 2.164 0.727", "H -1.839 -2.237 -0.491", "H 1.745 -2.281 -1.139", "H -1.596 -3.268 0.643", "H 1.600 -0.812 -0.653", "H 1.522 -1.835 1.091", "H 0.182 -2.781 2.033", "H 0.504 -0.931 1.853"], "saddle 2": ["O 0.462 -2.056 1.005", "Si 0.176 -0.549 1.632", "O -1.263 0.286 1.420", "O 1.411 0.257 2.390", "Si 2.319 1.606 2.260", "O 1.871 2.380 0.872", "Si 0.976 1.815 -0.395", "O 0.682 0.218 -0.055", "F -0.360 -1.244 3.081", "F 0.772 -1.338 -1.803", "O -0.827 0.796 -2.986", "O -1.708 -2.509 -1.765", "O -2.633 0.021 -0.996", "H 0.763 -2.123 0.086", "H -1.886 0.164 2.152", "H 2.063 2.507 3.402", "H 3.749 1.238 2.186", "H 1.769 1.890 -1.635", "H -0.262 2.609 -0.471", "H 0.738 -0.551 -0.972", "H -1.507 0.617 -2.295", "H -0.223 0.038 -2.903", "H -1.704 -3.151 -1.040", "H -0.786 -2.174 -1.807", "H -2.434 -0.917 -1.216", "H -2.159 0.169 -0.147"], "the products' complex": ["O -2.387 0.821 -0.014", "Si -1.803 0.233 1.368", "O -1.143 -1.241 1.226", "O -0.744 1.216 2.101", "Si 0.437 2.347 1.982", "O 0.703 2.723 0.415", "Si 1.319 2.336 -1.060", "O 1.073 0.758 -1.422", "F -3.046 0.148 2.390", "F -1.230 0.034 -2.106", "O 1.247 -3.337 -1.113", "O -1.380 -2.413 -1.107", "O 1.637 -1.156 0.525", "H -1.957 0.539 -0.888", "H -1.294 -1.758 0.369", "H -0.016 3.568 2.675", "H 1.664 1.793 2.590", "H 2.781 2.547 -1.029", "H 0.649 3.215 -2.043", "H 0.152 0.458 -1.735", "H 1.493 -2.610 -0.487", "H 1.380 -4.157 -0.615", "H -0.489 -2.827 -1.186", "H -1.315 -1.564 -1.614", "H 1.514 -0.471 -0.171", "H 0.757 -1.202 0.950"]}, "run_times": ["search by a learned potential (OrbMol-v2) plus a model of solvation (26 atoms): 870 s on 32 vCPUs (AMD EPYC).", "convergence of saddles, with the descents to their ends, by B3LYP-D4 in C-PCM water, in PySCF, 2 runs (26 atoms): 599 to 845 s each on 8 vCPUs (AMD EPYC).", "relaxation of the lowest candidates by B3LYP-D4 in C-PCM water, in PySCF, 5 runs (14 to 26 atoms): 115 to 405 s each on 8 vCPUs (AMD EPYC, Intel Xeon).", "vibrations by B3LYP-D4 in C-PCM water, in PySCF, 5 runs (26 atoms): 439 to 737 s each on 32 vCPUs (AMD EPYC, Intel Xeon).", "search by a learned potential (OrbMol-v2) plus a model of solvation, 3 runs (12 to 16 atoms): 96 to 333 s each on 16 vCPUs (AMD EPYC, Intel Xeon).", "vibrations by B3LYP-D4 in C-PCM water, in PySCF, 2 runs (14 to 16 atoms): 156 to 163 s each on 16 vCPUs (AMD EPYC).", "relaxation of the lowest candidates by B3LYP-D4 in C-PCM water, in PySCF, 2 runs (2 to 12 atoms): 12 to 105 s each on 4 vCPUs (AMD EPYC).", "vibrations by B3LYP-D4 in C-PCM water, in PySCF, 2 runs (2 to 12 atoms): 7 to 189 s each on 4 vCPUs (AMD EPYC).", "search by a learned potential (OrbMol-v2) plus a model of solvation (2 atoms): 11 s on 4 vCPUs (AMD EPYC).", "def2-TZVPD single points in PySCF, in four functionals in SMD water, and in ωB97M-V also in C-PCM and a vacuum, 5 runs (26 atoms): 460 to 553 s each on 8 vCPUs (AMD EPYC, Intel Xeon).", "def2-TZVPD single points in PySCF, in four functionals in SMD water, and in ωB97M-V also in C-PCM and a vacuum, 4 runs (2 to 16 atoms): 11 to 259 s each on 4 vCPUs (AMD EPYC, Intel Xeon)."]}